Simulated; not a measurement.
{"formula": "Na4LaCe3S8", "space_group": "R-3m", "property": "electric field gradients and quadrupole couplings", "method": {"name": "r²SCAN", "program": "dft", "known_error": "In our tests on 74 crystals, none a known magnet or with a U, 83 quadrupole couplings lay typically 10% from the measured ones, but small ones can be far off, and in four salts with nearly degenerate d orbitals Fe's Mössbauer splittings were mostly 1.6 to 3 times too large."}, "notes": ["The gradients are for atoms at rest. Vzz is the tensor's principal value of largest size. A coupling is the size of eQVzz/h, for the isotope's tabulated quadrupole moment Q (Stone, IAEA, INDC(NDS)-0833, 2021). A site's number counts its element's sites in the structure's order.", "Spin–orbit coupling is left out, which can move the gradients at and beside Ce. In our tests it moved some heavy elements' by next to nothing, and Bi's in Bi₂Se₃ by over half.", "The gradients are those of the magnetic state, whose order, uneven filling of the orbitals or slight distortion can give a site a gradient or an asymmetry that the structure's symmetry forbids. Where it makes a site's atoms differ, the largest is given. An NQR line leaves out the hyperfine field of that order, which would split it.", "The remaining notes are on the crystal's structure and ground state.", "r²SCAN leaves the 4f electron of trivalent Ce at the Fermi level, which can make an insulator a metal. A partly filled 4f shell has several states in r²SCAN, and a calculation can end in one that is up to 0.1 eV per atom above the lowest.", "r²SCAN can choose the wrong magnetic order, or give one to a crystal that really has none."], "caution": "The crystal's structure or ground state is in some doubt; see the notes after the results.", "structure": {"cell": {"a": 8.368, "c": 19.845}, "sites": [["Na", "3a", 0, 0, 0], ["Na", "9e", 0.5, 0, 0], ["La", "3b", 0, 0, 0.5], ["Ce", "9d", 0.5, 0, 0.5], ["S", "6c", 0, 0, 0.2449], ["S", "18h", 0.1654, 0.8346, 0.0881]], "relaxed_in": "r²SCAN", "starting_structure": "a calculated one from the Alexandria database"}, "values": {"sites": {"Na1": {"Vzz_1e21_V_per_m2": -0.018, "asymmetry": 0.0, "Vzz_axis": "along c", "isotope": "23Na", "quadrupole_coupling_size_MHz": 0.045, "highest_NQR_line_MHz": 0.023}, "Na2": {"Vzz_1e21_V_per_m2": 0.027, "asymmetry": 0.13, "Vzz_axis": "at 46° to its shortest bond (to S)", "isotope": "23Na", "quadrupole_coupling_size_MHz": 0.068, "highest_NQR_line_MHz": 0.034}, "La": {"Vzz_1e21_V_per_m2": 5.15, "asymmetry": 0.0, "isotope": "139La", "quadrupole_coupling_size_MHz": 25.6, "highest_NQR_line_MHz": 5.49}, "Ce": {"Vzz_1e21_V_per_m2": null}, "S1": {"Vzz_1e21_V_per_m2": -0.018, "asymmetry": 0.19, "isotope": "33S", "quadrupole_coupling_size_MHz": 0.031, "highest_NQR_line_MHz": 0.016}, "S2": {"Vzz_1e21_V_per_m2": -0.32, "asymmetry": 0.21, "isotope": "33S", "quadrupole_coupling_size_MHz": 0.54, "highest_NQR_line_MHz": 0.272}}}, "ground_state": {"method": "r²SCAN", "program": "dft", "energy_above_hull_meV_per_atom": 0, "magnetic_order": "ferrimagnetic", "kind_of_order_is_decided_in_this_method": false}, "notes_on_the_results": {"notes": ["In 10²¹ V/m², Vzz comes out as +4.22 (asymmetry 0.04) at Ce. That isn't given as a value, since the f shell may be partly filled, and this calculation can't be relied on for which of its orbitals are filled.", "The remaining notes are on the crystal's structure and ground state.", "The magnetic order is undecided, since the lowest states are too close to rank with confidence.", "The magnetic order is in doubt, since the runs that ranked the orders may have filled the orbitals differently.", "Beside the open 4f shell of trivalent Ce, the gap in r²SCAN usually opens at the 4f levels, and one of this size was typically a third of HSE06's in our tests."]}, "run_times": {"this_property": ["r²SCAN single point with electric field gradients (16 atoms, 128 k-points, spin-polarised): 3.0 min on 16 vCPUs (Intel Xeon)."]}}